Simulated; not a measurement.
{"formula": "RbZnPS4", "space_group": "P2_1/m", "property": "refractive index and optical absorption", "method": {"name": "r²SCAN+rVV10 by independent particles, moved to HSE06's gap, without excitons, local fields, phonons or spin–orbit coupling", "program": "dft", "known_error": "In our tests on 54 crystals with direct gaps over 1.2 eV, it missed the refractive index measured below the gap by 3% on average, while Abbe numbers were about a quarter too high, and absorption near the edge was often only half the measured."}, "notes": ["Local fields, which are strong in a molecule or a molecular ion, would lower the index most along its bonds, and can halve the birefringence.", "The onsets share the error of HSE06's gap. In our tests on 150 semiconductors to which it gave 1 to 4 eV, HSE06 missed the measured gap by 0.3 eV on average, and was up to about 1 eV too narrow in ionic ones.", "Coordinates of k are in the reciprocal axes of the conventional cell.", "The remaining notes are on the crystal's structure and ground state.", "The gap in r²SCAN+rVV10 is typically 20 to 30% too narrow, by our tests."], "values": {"refractive_index_at_long_wavelengths": 2.06, "electronic_permittivity": 4.24, "refractive_index_at_589_nm": 2.12, "refractive_index_at_589_nm_by_polarisation": {"along b": 2.06, "perpendicular to the ab plane": 2.07, "along a": 2.24}, "birefringence_at_long_wavelengths": 0.157, "birefringence_at_589_nm": 0.173, "abbe_number": 23, "onset_of_direct_absorption_at_1_per_μm_eV": 3.88, "onset_above_band_gap_eV": 0.68, "onset_of_direct_absorption_at_10_per_μm_eV": 4.79, "direct_absorption_at_589_nm_per_μm": 0, "efficiency_of_an_ideal_solar_cell_0.5_μm_thick_by_direct_absorption_percent": 0.4}, "structure": {"cell": {"a": 5.829, "b": 7.125, "c": 8.843, "beta": 106.74}, "sites": [["Rb", "2e", 0.2213, 0.25, 0.3991], ["Zn", "2e", 0.1848, 0.25, 0.8344], ["P", "2e", 0.667, 0.25, 0.8034], ["S", "2e", 0.8181, 0.25, 0.6194], ["S", "2e", 0.9527, 0.25, 1.0033], ["S", "4f", 0.4476, 0.0217, 0.7882]], "relaxed_in": "r²SCAN+rVV10", "starting_structure": "a calculated one from the Alexandria database"}, "ground_state": {"method": "r²SCAN+rVV10", "program": "dft", "energy_above_hull_meV_per_atom": 64, "magnetic_order": "none"}, "notes_on_the_results": {"notes": ["Every transition is moved up by 0.81 eV, which makes the least direct gap 3.32 eV, as in HSE06. The band gap in HSE06 is 3.21 eV, and without phonons nothing is absorbed between the two.", "The transition across r²SCAN+rVV10's least direct gap, at the zone-boundary point k = (0, 0, 0.5), is forbidden or nearly so: its Kane energy 2|p|²/m is under 0.01 eV. The first transition at that point whose mean Kane energy is 1 eV or more lies 2.44 eV higher.", "Direct absorption that is under 1 per μm, but can still matter in a thick piece, begins at the least direct gap of 3.32 eV.", "Some polarisation reaches 1 per μm at 3.72 eV, and at 4.09 eV all of them do, a spread of 0.37 eV. The first polarisation lies along b and the last at 45° from c, 90° apart.", "Up to 10 eV, the mean ε₂, smoothed by 0.1 eV, has peaks of 4.7 at 6.0 eV, 7.0 at 7.2 eV and 9.1 at 8.8 eV."]}, "run_times": {"this_property": ["HSE06 single point with band energies (14 atoms, 30 k-points, bands at 4 k-points): 24 s on 16 vCPUs (Intel Xeon).", "r²SCAN+rVV10 single point with independent-particle optics (14 atoms, 48 k-points, 24-point k-mesh for the optics, 115 bands, k·p interpolation between the k-points): 85 s on 4 vCPUs (Intel Xeon).", "r²SCAN+rVV10 single point with independent-particle optics (14 atoms, 48 k-points, 1 k-point for the optics, 29 empty bands): 52 s on 4 vCPUs (Intel Xeon).", "Together these used 16 vCPU-minutes."]}}